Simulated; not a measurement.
{"formula": "NaTlMnCl5", "space_group": "C2/c", "property": "electric field gradients and quadrupole couplings", "method": {"name": "r²SCAN+U+rVV10 (U = 1.7 eV on Mn)", "program": "dft", "known_error": "In our tests on 74 crystals, none a known magnet or with a U, 83 quadrupole couplings lay typically 10% from the measured ones, but small ones can be far off, and in four salts with nearly degenerate d orbitals Fe's Mössbauer splittings were mostly 1.6 to 3 times too large."}, "notes": ["The gradients are for atoms at rest. Vzz is the tensor's principal value of largest size. A coupling is the size of eQVzz/h, for the isotope's tabulated quadrupole moment Q (Stone, IAEA, INDC(NDS)-0833, 2021). A site's number counts its element's sites in the structure's order.", "Spin–orbit coupling is left out, which can move the gradients at and beside Tl. In our tests it moved some heavy elements' by next to nothing, and Bi's in Bi₂Se₃ by over half.", "We haven't compared a gradient at Tl with measurement, so the known error doesn't cover it.", "The gradients are those of the magnetic state, whose order, uneven filling of the orbitals or slight distortion can give a site a gradient or an asymmetry that the structure's symmetry forbids. Where it makes a site's atoms differ, the largest is given. An NQR line leaves out the hyperfine field of that order, which would split it.", "The remaining notes are on the crystal's structure and ground state.", "In our tests on five chlorides and bromides, the gap in r²SCAN with a U was up to 1.5 eV too narrow.", "r²SCAN+U+rVV10 can choose the wrong magnetic order, or give one to a crystal that really has none."], "caution": "The crystal's structure or ground state is in some doubt; see the notes after the results.", "structure": {"cell": {"a": 8.305, "b": 12.971, "c": 9.315, "beta": 119.04}, "sites": [["Na", "4a", 0, 0, 0], ["Tl", "4e", 0, 0.32, 0.25], ["Mn", "4e", 0, 0.669, 0.25], ["Cl", "4e", 0, 0.0945, 0.25], ["Cl", "8f", 0.0659, 0.2171, 0.6023], ["Cl", "8f", 0.151, 0.4434, 0.9525]], "relaxed_in": "r²SCAN+U+rVV10 (U = 1.7 eV on Mn)", "starting_structure": "a calculated one from the Alexandria database"}, "values": {"sites": {"Na": {"Vzz_1e21_V_per_m2": -1.55, "asymmetry": 0.59, "isotope": "23Na", "quadrupole_coupling_size_MHz": 3.9, "highest_NQR_line_MHz": 2.06}, "Tl": {"Vzz_1e21_V_per_m2": -14.9, "asymmetry": 0.31}, "Mn": {"Vzz_1e21_V_per_m2": 2.41, "asymmetry": 0.02, "isotope": "55Mn", "quadrupole_coupling_size_MHz": 19.2, "highest_NQR_line_MHz": 5.77}, "Cl1": {"Vzz_1e21_V_per_m2": 2.87, "asymmetry": 0.58, "Vzz_axis": "along b (towards a neighbouring Tl)", "isotope": "35Cl", "quadrupole_coupling_size_MHz": 5.67, "highest_NQR_line_MHz": 2.99}, "Cl2": {"Vzz_1e21_V_per_m2": 12.4, "asymmetry": 0.23, "Vzz_axis": "at 13° to its shortest bond (to Mn)", "isotope": "35Cl", "quadrupole_coupling_size_MHz": 24.4, "highest_NQR_line_MHz": 12.3}, "Cl3": {"Vzz_1e21_V_per_m2": 14.7, "asymmetry": 0.13, "Vzz_axis": "towards a neighbouring Mn", "isotope": "35Cl", "quadrupole_coupling_size_MHz": 29.1, "highest_NQR_line_MHz": 14.6}}}, "ground_state": {"method": "r²SCAN+U+rVV10", "program": "dft", "energy_above_hull_meV_per_atom": 158, "magnetic_order": "ferromagnetic", "kind_of_order_is_decided_in_this_method": false}, "notes_on_the_results": {"notes": ["By Löwdin's projections, Cl1's p orbital along the axis of Vzz holds 1.82 electrons, and the two across it 1.91 each on average; Cl2's p orbital along the axis of Vzz holds 1.70 electrons, and the two across it 1.90 each on average; Cl3's p orbital along the axis of Vzz holds 1.66 electrons, and the two across it 1.91 each on average. These counts move charge from anions to cations, so they compare only between sites with like neighbours, and to about 0.03 electron. In our tests such counts followed large changes of a gradient, but not always those of about 10%.", "The remaining notes are on the crystal's structure and ground state.", "The magnetic order is undecided, since the lowest states are too close to rank with confidence.", "The gap depends on the order: in r²SCAN+U+rVV10 and on the same k-points, another state, with opposed spins and no net moment, has a gap that is 0.07 eV wider.", "The electrons with a U may settle in several states, and this is the lowest that a search found in this cell."]}, "run_times": {"this_property": ["r²SCAN+U+rVV10 single point with electric field gradients (16 atoms, 100 k-points, spin-polarised): 48 s on 16 vCPUs (Intel Xeon).", "r²SCAN+U+rVV10 single point (16 atoms, 100 k-points, spin-polarised): 63 s on 16 vCPUs (Intel Xeon).", "Together these used 30 vCPU-minutes."]}}